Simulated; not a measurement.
{"formula": "ErIrGa", "space_group": "Pnma", "property": "vacancy", "of": {"defect": "Ga vacancy", "charge": 0}, "method": {"name": "r²SCAN supercell, relaxed in a fixed cell", "program": "our DFT code", "known_error": "In 25 pure metals the vacancy's energy was 0.3 eV from the measured one on average and up to 1.1 eV off; no alloy or metallic compound was checked, and of magnetic compounds only two oxides, whose O vacancies were 0.3 and 0.9 eV too high."}, "notes": ["It is in a supercell of 48 atoms that repeats every 10.2 Å.", "The 4f electrons of Er are held in the core, so their moments are left out, and their number can't change beside a vacancy.", "In the compound the chemical potential of Ga is at most its element's, and wherever it is lower, the vacancy costs less by as much.", "The values leave out spin–orbit coupling.", "The remaining notes are on the crystal's structure and ground state.", "Er is calculated as trivalent, with its 4f electrons held in the core, so their moment and levels are left out. Its PAW file is pslibrary's, regenerated with an added f projector that was set by agreement with VASP.", "The ground state's values with spin–orbit coupling are our DFT code's without it, plus the changes that VASP finds in r²SCAN, since our DFT code can't add it with our PAW files that hold 4f electrons in the core."], "structure": {"cell": {"a": 6.736, "b": 4.269, "c": 7.701}, "sites": [["Er", "4c", 0.0244, 0.25, 0.1867], ["Ir", "4c", 0.2683, 0.25, 0.887], ["Ga", "4c", 0.1544, 0.25, 0.5673]], "relaxed_in": "r²SCAN", "starting_structure": "a calculated one from the Materials Project"}, "values": {"formation_energy_with_its_atom_put_in_its_element_eV": 2.51, "the_same_with_no_atom_moved_eV": 2.66, "element_as": "α-Ga (space group Cmce)", "change_of_net_moment_without_4f_moments_muB": 0.0}, "ground_state": {"method": "r²SCAN", "program": "our DFT code", "energy_above_hull_meV_per_atom": 0, "magnetic_order_without_4f_moments": "none"}, "notes_on_the_results": {"notes": ["Relaxing moves the nearest atoms: 4 Ir by between 0.03 Å inwards and 0.17 Å outwards; 1 Er by 0.11 Å inwards.", "A learned potential (PET-OMat) gave DFT its first guess, and found no other low minimum by pushing the atoms around this vacancy."]}, "run_times": {"this_property": ["The learned potential PET-OMat, relaxations of a supercell with a vacancy (47 atoms, 1 defect position): 41 s on 16 vCPUs (Intel Xeon).", "Our DFT code, r²SCAN relaxation in a fixed cell, 2 runs (16 k-points): 32 s (47 atoms, 5 steps) and 42 s (48 atoms, 4 steps) on 16 vCPUs (AMD EPYC).", "Our DFT code, r²SCAN single point, 5 runs: from 13 s (12 atoms, 768 k-points) to 2.6 min (47 atoms, 192 k-points) on 16 vCPUs (AMD EPYC), summing to 4.8 min.", "Our DFT code, r²SCAN single point (12 atoms, 64 k-points): 10 s on 4 vCPUs (AMD EPYC).", "Together these used 1.8 vCPU-hours.", "Its runs, timed or not, include those on the perfect crystal, but not any shared ones behind its element's energy."]}}